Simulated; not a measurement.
{"formula": "AgVSe2", "space_group": "Pbcm", "property": "band gap", "method": {"name": "HSE06, without phonons or spin–orbit coupling", "program": "dft", "known_error": "In our tests on 44 magnetic insulators of 3d metals, HSE06 missed the measured gap, mostly an edge of absorption, by 0.7 eV on average, and was usually too wide."}, "notes": ["Whether the gap is direct is judged in the zone of the magnetic cell, which is twice as large as the crystal's primitive cell and folds its bands.", "HSE06 can open a false gap in a magnetic chalcogenide, pnictide or intermetallic compound of V, Cr, Fe, Co or Ni that is really a metal, or make a real gap far too wide: in one of our tests three times the measured one.", "The remaining notes are on the crystal's structure and ground state.", "r²SCAN can choose the wrong magnetic order, or give one to a crystal that really has none."], "caution": "The crystal's structure or ground state is in some doubt; see the notes after the results.", "structure": {"cell": {"a": 3.498, "b": 6.048, "c": 16.023}, "sites": [["Ag", "4c", 0.2405, 0.25, 0], ["V", "4d", 0.255, 0.5656, 0.25], ["Se", "8e", 0.247, 0.2334, 0.1554]], "relaxed_in": "r²SCAN", "starting_structure": "a calculated one from the Alexandria database"}, "values": {"band_gap_eV": 1.26, "gap_type": "indirect", "least_direct_gap_eV": 1.39}, "ground_state": {"method": "r²SCAN", "program": "dft", "energy_above_hull_meV_per_atom": 85, "band_gap_eV": 0.36, "magnetic_order": "antiferromagnetic"}, "notes_on_the_results": {"notes": ["The remaining notes are on the crystal's structure and ground state.", "The crystal's relaxation began in space group P6_3/mmc with 8 atoms in the primitive cell, and didn't keep that symmetry.", "Another structure of this formula, one built by analogy with a form of AgCrSe₂, in space group Cm, lies 26 meV per atom below the crystal.", "A non-collinear magnetic order, of which none was calculated, is likely to be lower."]}, "run_times": {"this_property": ["HSE06 single point with band energies (32 atoms, 12 k-points, bands at 11 k-points, spin-polarised): 2.9 min on 32 vCPUs (AMD EPYC)."]}}